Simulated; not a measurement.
{"formula": "SrAg9Bi2", "space_group": "R-3m", "property": "orbital make-up of the electronic states", "method": {"name": "r²SCAN, with Löwdin's projections of the states", "program": "our DFT code", "known_error": "In our tests on 61 crystals, our DFT code and VASP agreed within 0.05 eV on a centre and 1 point on a share nine times in ten, but another choice of orbitals often changes a share by 10 to 60% of itself, and typically moves a centre by 0.1 eV, or by 0.3 for an early metal's d and 0.7 for a metal's p."}, "notes": ["Our DFT code projects the states on free atoms' orbitals, made orthogonal by Löwdin's method, and our own script averages over energy, so counts and shares are approximate.", "A shell's centre is the mean energy of the middle 80% of its filled states, over all its element's atoms, and its marks are the means around their 10% and 90% points. Its count includes its share of the bonds, so a formally empty shell has one too.", "Energies are from the Fermi level, and states are counted down to −12 eV, or −17 for Bi 6s and Bi 6p. A shell may have gaps between its marks, so its centre is a mean and needn't be a level. Weight in a distant band can pull a mark far out, and the centre too.", "Densities of states are of both spins, and are converged to about 5%, except beside narrow peaks and in dips. Those at the Fermi level are averaged over about 0.1 eV, so beside a steep edge they take in its tail.", "The empty d shell of Sr is projected on for the shares, and not for the counts.", "The d shell of Sr is wide enough to take in part of the neighbours' states, so its weight at the Fermi level can be too high.", "These states are calculated without spin–orbit coupling, which would split Bi 6p."], "caution": "Some of these results are doubtful; see the notes after them.", "values": {"filled_shells": {"Ag 4d": {"electrons_per_atom": 9.9, "centre_eV": -4.78, "lower_mark_eV": -5.9, "upper_mark_eV": -3.6}, "Bi 6s": {"electrons_per_atom": 2.0, "centre_eV": -10.83, "lower_mark_eV": -12.1, "upper_mark_eV": -5.0}, "Bi 6p": {"electrons_per_atom": 3.6, "centre_eV": -2.78, "lower_mark_eV": -5.8, "upper_mark_eV": -0.5}}, "states_at_the_fermi_level_per_eV_per_atom": 0.44, "mean_states_per_eV_per_atom_in_ranges_from_the_fermi_level": {"−1.5 to 0 eV": 0.31, "−0.3 to 0 eV": 0.39, "0 to 0.3 eV": 0.35, "0 to 1.5 eV": 0.31}, "shares_at_the_fermi_level_percent": {"Bi 6p": 32, "Sr 4d": 9, "Ag 4d": 9, "Bi 6s": 2, "the rest": 48}, "states_at_the_fermi_level_per_eV_per_atom_of_its_element": {"Sr 4d": 0.5, "Ag 4d": 0.054, "Bi 6s": 0.041, "Bi 6p": 0.86}}, "structure": {"cell": {"a": 5.715, "c": 27.295}, "sites": [["Sr", "3a", 0, 0, 0], ["Ag", "3b", 0, 0, 0.5], ["Ag", "6c", 0, 0, 0.3337], ["Ag", "18h", 0.1651, 0.8349, 0.2494], ["Bi", "6c", 0, 0, 0.1433]], "relaxed_in": "r²SCAN", "starting_structure": "a calculated one from the Alexandria database"}, "ground_state": {"method": "r²SCAN", "program": "our DFT code", "energy_above_hull_meV_per_atom": 106, "magnetic_order": "none"}, "notes_on_the_results": {"notes": ["Within 1.5 eV of the Fermi level the density of states, per eV and atom and averaged over about 0.1 eV, is highest (0.45) at −0.05 eV. Within 1.5 eV of the Fermi level it is lowest (0.21) at −0.35 eV.", "The rest of the states lies in shells that aren't named, such as most elements' outer s, or in no orbital, as between the atoms. At the Fermi level it is so large that the named shells are a poor description. Most metals' empty p shells aren't projected on, so their neighbours' counts and shares take in part of that weight."]}, "run_times": {"this_property": ["Our DFT code, r²SCAN single point with density of states, 2 runs (12 atoms, 7×7×7 k-mesh, 14×14×14 k-mesh for the density of states): 31 to 53 s each on 16 vCPUs.", "Of these, the runs added for the analysis of the shells (methods run: r²SCAN) used 14 vCPU-minutes.", "Of these, the runs added for the analysis of the Fermi level (methods run: r²SCAN) used 8.3 vCPU-minutes.", "A calculation may also rest on runs that weren't added for it."]}}